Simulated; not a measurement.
{"formula": "CaAgAu3", "space_group": "Cmcm", "property": "plasma frequency and Fermi velocity", "method": {"name": "r²SCAN", "program": "The DFT code and BoltzTraP2 26.3.1", "known_error": "In our tests on 28 metals, its plasma frequencies missed the measured ones by 13% in the median and were mostly too high, most of all in the magnets Fe and FeSn, at 1.7 and 2.6 times the measured."}, "notes": ["BoltzTraP2 interpolated the bands from 1129 irreducible k-points. The sums over the Fermi surface are at 300 K, without spin–orbit coupling. The plasma frequency is Drude's, unscreened. All electrons are taken to have one mean free path λ, which isn't calculated. Correlations that make electrons heavier are left out."], "structure": {"cell": {"a": 5.611, "b": 13.665, "c": 5.464}, "sites": [["Ca", "4c", 0, 0.3848, 0.25], ["Ag", "4a", 0, 0, 0], ["Au", "4c", 0, 0.819, 0.25], ["Au", "8g", 0.2484, 0.6454, 0.25]], "relaxed_in": "r²SCAN", "starting_structure": "a calculated one from the Alexandria database"}, "values": {"plasma_frequency_eV": 4.6, "rms_fermi_velocity_1e5_m_per_s": 7.89, "resistivity_times_mean_free_path_1e-16_ohm_m2": 19.6, "lowest_plasma_frequency_eV": 4.39, "highest_plasma_frequency_eV": 4.93, "resistivity_times_mean_free_path_along_best_axis_1e-16_ohm_m2": 16.8, "resistivity_times_mean_free_path_along_worst_axis_1e-16_ohm_m2": 21.5}, "ground_state": {"method": "r²SCAN", "program": "dft", "energy_above_hull_meV_per_atom": 66, "magnetic_order": "none"}, "notes_on_the_results": {"notes": ["The plasma frequency is 4.93 eV along b, 4.47 along a and 4.39 along c, with a root mean square of 4.60. On their own k-mesh, these sums have 0.27 states per eV and atom at the Fermi level.", "The resistivity times λ is 16.8 × 10⁻¹⁶ Ω m² along b, 21.2 along a and 21.5 along c, with a harmonic mean of 19.6."]}, "run_times": {"this_property": ["r²SCAN single point with band energies, 8 runs (10 atoms, 200 k-points): from 6 s (bands at 80 k-points) to 71 s (bands at 320 k-points) on 16 vCPUs, summing to 3.0 min.", "BoltzTraP2, band interpolation and Boltzmann transport, 4 runs (10 atoms): from 7 s (4 bands, 80 irreducible k-points) to 15 s (6 bands, 1,129 irreducible k-points) on 4 vCPUs (AMD EPYC), summing to 41 s.", "Together these used 51 vCPU-minutes."]}}